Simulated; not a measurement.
{"formula": "Ag5Mn2F12", "space_group": "C2/m", "property": "magnetic ground state among collinear orders", "method": {"name": "r²SCAN+U (U = 1.7 eV on Mn)", "program": "dft", "known_error": "On oxides and halides with a U in our tests, it told rightly whether a magnet has a net moment or is an antiferromagnet in 158 of 184, missed measured ordered moments by 0.3 μB on average, and gave an order to 10 of 11 that really have none. Its competing phases and elements may have used any of our builds. Put on one zero, their energies agreed within 0.13 meV per atom in nine of ten, but about one magnetic run in fifty ended in another state."}, "notes": ["The moments are spins alone, and a site's is that within a sphere whose radius is about 0.4 of its atom's shortest bond.", "A label such as Ag1 counts that element's sites, in the structure's order."], "caution": "Some of these results are doubtful; see the notes after them.", "structure": {"cell": {"a": 12.522, "b": 6.222, "c": 7.481, "beta": 109.2}, "sites": [["Ag", "2a", 0, 0, 0], ["Ag", "4i", 0.2925, 0, 0.0989], ["Ag", "4i", 0.304, 0, 0.6961], ["Mn", "4h", 0, 0.2495, 0.5], ["F", "4i", 0.009, 0, 0.6738], ["F", "4i", 0.4935, 0, 0.322], ["F", "8j", 0.1342, 0.2315, 0.0634], ["F", "8j", 0.1531, 0.2584, 0.5679]], "relaxed_in": "r²SCAN+U (U = 1.7 eV on Mn)", "starting_structure": "a calculated one from the Alexandria database"}, "values": {"magnetic_order": "ferrimagnetic", "kind_of_order_is_decided_in_this_method": false, "net_moment_μB_per_formula_unit": 7.0, "magnetisation_T": 0.3, "site_moments_μB": {"Ag1": -0.49, "Ag2": -0.05, "Ag3": -0.04, "Mn": 3.28, "F1": 0.06, "F2": 0.05, "F3": -0.09}, "list_of_orders": [{"order": "the ground state's order (spins opposed in none of the Mn–Mn pairs at 3.11 Å, all of the Ag1–Mn pairs at 4.05 Å and none of the Mn–Mn pairs at 6.26 Å)", "energy_meV_per_magnetic_atom": -1.5}, {"order": "spins opposed in none of the Mn–Mn pairs at 3.11 Å, all of the Ag1–Mn pairs at 4.05 Å and all of the Mn–Mn pairs at 6.26 Å", "energy_meV_per_magnetic_atom": -1.3}, {"order": "spins opposed in none of the Mn–Mn pairs at 3.11 Å, half of the Ag1–Mn pairs at 4.05 Å and all of the Mn–Mn pairs at 6.26 Å", "energy_meV_per_magnetic_atom": -0.7}, {"order": "parallel spins", "energy_meV_per_magnetic_atom": 0}, {"order": "spins opposed in all of the Mn–Mn pairs at 3.11 Å, half of the Ag1–Mn pairs at 4.05 Å and none of the Mn–Mn pairs at 6.26 Å", "energy_meV_per_magnetic_atom": 11.7}]}, "ground_state": {"method": "r²SCAN+U", "program": "dft", "energy_above_hull_meV_per_atom": 50}, "notes_on_the_results": {"notes": ["By their coarse meshes of k-points, the list's energies can be several meV off.", "The magnetic order is undecided, since the lowest states are too close to rank with confidence. One of them has opposed spins and no net moment, and the values are for another. Spins are parallel out to 3.11 Å, and opposed in all of the Ag1–Mn pairs at 4.05 Å.", "This is the lowest state found from 16 collinear starts. The list's distances and energies, per magnetic atom, are from rougher runs with fewer k-points, on the structure relaxed from parallel spins. With the full k-points, and relaxed only where that promised a gain, this state lies 1.5 meV per magnetic atom below parallel spins. Relaxing this order promised next to no gain, so its structure is the one to which the parallel start relaxed. The gap depends on the order: in r²SCAN+U and on the same k-points, another state, with opposed spins and no net moment, has a gap that is 0.05 eV wider. In the rougher runs, an opposed order at +1.6 meV per magnetic atom has a gap in r²SCAN+U that is 0.28 eV wider than parallel spins'. The list leaves out further states, from −0.7 up. The atoms that count as magnetic here are 1/5 of the Ag and all of the Mn.", "The electrons with a U may settle in several states, and this is the lowest that a search found in this cell.", "The crystal has moments on Ag, which has no U, and in our tests on such compounds the gap in r²SCAN+U was typically a third of HSE06's."]}}